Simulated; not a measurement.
{"formula": "BiSbS3", "space_group": "Pnma", "property": "orbital make-up of the electronic states", "method": {"name": "r²SCAN+rVV10, with Löwdin's projections of the states", "program": "our DFT code", "known_error": "In our tests on 61 crystals, our DFT code and VASP agreed within 0.05 eV on a centre and 1 point on a share nine times in ten, but another choice of orbitals often changes a share by 10 to 60% of itself, and typically moves a centre by 0.1 eV, or by 0.3 for an early metal's d and 0.7 for a metal's p."}, "notes": ["Our DFT code projects the states on free atoms' orbitals, made orthogonal by Löwdin's method, and our own script averages over energy, so counts and shares are approximate.", "A shell's centre is the mean energy of the middle 80% of its filled states, over all its element's atoms, and its marks are the means around their 10% and 90% points. Its count includes its share of the bonds, so a formally empty shell has one too.", "Energies are from the valence-band top, and states are counted down to −17 eV. A shell may have gaps between its marks, so its centre is a mean and needn't be a level. Weight in a distant band can pull a mark far out, and the centre too.", "The shares of the highest filled and the lowest empty state are means over any states that are degenerate with them. Those within 0.3 eV can differ, since a flatter band nearby can outweigh that state.", "The rest of the states lies in shells that aren't named, such as most elements' outer s, or in no orbital, as between the atoms.", "These states are calculated without spin–orbit coupling, which would split Bi 6p and Sb 5p.", "The remaining notes are on the crystal's structure and ground state.", "Without spin–orbit coupling, the gap in r²SCAN+rVV10 of a compound of Pb, Bi or Po can be far wider than the real one, as it is in PbTe and Bi₂Te₃.", "With spin–orbit coupling a gap in r²SCAN+rVV10 is usually too narrow, so it needn't be nearer the real one than the gap without."], "values": {"filled_shells": {"Bi 6s": {"electrons_per_atom": 2.0, "centre_eV": -9.97, "lower_mark_eV": -13.8, "upper_mark_eV": -2.8}, "Bi 6p": {"electrons_per_atom": 2.2, "centre_eV": null, "lower_mark_eV": null, "upper_mark_eV": -1.9}, "Sb 5s": {"electrons_per_atom": 1.9, "centre_eV": -7.96, "lower_mark_eV": -13.1, "upper_mark_eV": -0.8}, "Sb 5p": {"electrons_per_atom": 2.3, "centre_eV": null, "lower_mark_eV": null, "upper_mark_eV": -1.7}, "S 3p": {"electrons_per_atom": 4.6, "centre_eV": -2.43, "lower_mark_eV": -5.5, "upper_mark_eV": -0.6}}, "shares_within_0.3_eV_of_the_valence_band_top_percent": {"S 3p": 75, "Sb 5s": 12, "Sb 5p": 5, "Bi 6s": 4, "Bi 6p": 1, "the rest": 3}, "shares_within_0.3_eV_of_the_conduction_band_bottom_percent": {"Bi 6p": 36, "Sb 5p": 29, "S 3p": 14, "Sb 5s": 2, "Bi 6s": 1, "the rest": 19}, "shares_of_the_highest_filled_state_percent": {"S 3p": 73, "Sb 5s": 13, "Sb 5p": 6, "Bi 6s": 4, "Bi 6p": 1, "the rest": 3}, "shares_of_the_lowest_empty_state_percent": {"Bi 6p": 54, "Sb 5p": 17, "S 3p": 5, "Bi 6s": 1, "the rest": 22}}, "structure": {"cell": {"a": 10.571, "b": 3.935, "c": 12.782}, "sites": [["Bi", "4c", 0.1668, 0.25, 0.0334], ["Sb", "4c", 0.0325, 0.25, 0.6404], ["S", "4c", 0.1383, 0.25, 0.4653], ["S", "4c", 0.3216, 0.25, 0.2059], ["S", "4c", 0.4641, 0.25, 0.6245]], "relaxed_in": "r²SCAN+rVV10", "starting_structure": "a calculated one from the Alexandria database"}, "ground_state": {"method": "r²SCAN+rVV10", "program": "our DFT code", "energy_above_hull_meV_per_atom": 25, "magnetic_order": "none"}, "notes_on_the_results": {"notes": ["Part of Bi 6p lies far down, among the s bands, which pull its lower mark down to −12.4 eV, and can pull its centre too, which comes out at −4.34 eV, so neither is given as a value.", "Part of Sb 5p lies far down, among the s bands, which pull its lower mark down to −12.2 eV, and can pull its centre too, which comes out at −4.34 eV, so neither is given as a value.", "The remaining notes are on the crystal's structure and ground state.", "Another structure of this formula, one from the Materials Project in space group Pnma too but with its atoms arranged differently, lies 23 meV per atom below the crystal."]}, "run_times": {"this_property": ["Our DFT code, r²SCAN+rVV10 single point with density of states (20 atoms, 63 k-points, 420-point k-mesh for the density of states): 63 s on 16 vCPUs (Intel Xeon)."]}}